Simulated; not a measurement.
{"formula": "KLiCoO3", "space_group": "Cmcm", "property": "relaxed structure and formation energy", "method": {"name": "r²SCAN+U (U = 2.3 eV on Co)", "program": "dft", "known_error": "On oxides and halides with a U in our tests, it missed measured formation enthalpies by 0.03 eV per atom and volumes by 1% on average. Its competing phases and elements may have used any of our builds. Put on one zero, their energies agreed within 0.13 meV per atom in nine of ten, but about one magnetic run in fifty ended in another state."}, "notes": ["A learned potential took the relaxation's first steps, and DFT finished it. No distortion of lower symmetry was looked for, except any that an order of spins or orbitals brings, so the crystal may be unstable against one.", "The hull is built from a list of measured and predicted phases of these elements, in the same method. Most of those were relaxed by a learned potential and then loosely by DFT, which in a few left the potential's cell as it was.", "The energies of the metals with a U, and of O₂, F₂ and Cl₂, each have a shift that is fitted to measured formation enthalpies.", "A label such as O1 counts that element's sites, in the structure's order.", "The formation energy is relative to bcc K, bcc Li, Co's fitted energy and O₂'s fitted energy.", "Our list of phases has no other structure of this formula, so none was compared.", "In our tests on oxides, the gap in r²SCAN with a U missed measured ones by 0.5 eV on average, and was about as often too wide as too narrow.", "r²SCAN+U can choose the wrong magnetic order, or give one to a crystal that really has none."], "caution": "Some of these results are doubtful; see the notes after them.", "structure": {"cell": {"a": 5.369, "b": 9.958, "c": 5.286}, "sites": [["K", "4c", 0, 0.2344, 0.25], ["Li", "4c", 0, 0.9254, 0.25], ["Co", "4c", 0, 0.5525, 0.25], ["O", "4c", 0, 0.7294, 0.25], ["O", "8e", 0.2715, 0, 0]], "relaxed_in": "r²SCAN+U (U = 2.3 eV on Co)", "before_relaxation": {"source": "a calculated one from the Alexandria database", "space_group": "Cmcm", "cell": {"a": 5.425, "b": 10.189, "c": 5.335}, "sites": [["K", "4c", 0, 0.2361, 0.25], ["Li", "4c", 0, 0.9246, 0.25], ["Co", "4c", 0, 0.5531, 0.25], ["O", "4c", 0, 0.7271, 0.25], ["O", "8e", 0.2721, 0, 0]]}}, "values": {"formation_energy_eV_per_atom": -1.495, "energy_above_hull_meV_per_atom": 66, "band_gap_eV": 0.64, "gap_is_direct": true, "least_direct_gap_eV": 0.64, "density_g_per_cm3": 3.6, "volume_Å3_per_atom": 11.78, "magnetic_order": "antiferromagnetic", "kind_of_order_is_decided_in_this_method": true, "net_moment_μB_per_formula_unit": 0.0, "dimensions_of_bonding": 3, "is_polar": false, "nearest_neighbours_Å": {"Co–O": 1.76, "Li–O": 1.95, "K–O": 2.67}, "neighbours": {"K": "12 O (4 at 2.67 to 2.69 and 8 at 3.05 to 3.20 Å), 3 Li at 3.08 Å and 3 Co (1 at 3.17 and 2 at 3.24 Å) [distorted KO₁₂ cuboctahedron]", "Li": "5 O (1 at 1.95 and 4 at 2.10 Å) [LiO₅ square pyramid]", "Co": "5 O (1 at 1.76 and 4 at 1.88 Å) [CoO₅ square pyramid]", "O1": "1 Co at 1.76 Å, 1 Li at 1.95 Å and 4 K (2 at 2.67 and 2 at 2.69 Å)", "O2": "2 Co at 1.88 Å (98° apart), 2 Li at 2.10 Å and 4 K (2 at 3.05 and 2 at 3.20 Å)"}, "shortest_distances_of_other_pairs_Å": {"Co–Co": 2.84, "Li–Co": 2.97, "Li–Li": 3.03, "K–K": 3.78}, "lowest_mixture_of_other_formulas": [{"formula": "LiCoO2", "space_group": "R-3m", "share_of_atoms": 0.5, "formation_energy_eV_per_atom": -1.699, "structure_is_from": "the Materials Project"}, {"formula": "K6Co2O7", "space_group": "P2_1/c", "share_of_atoms": 0.312, "formation_energy_eV_per_atom": -1.456, "structure_is_from": "the Materials Project"}, {"formula": "KO2", "space_group": "Immm", "share_of_atoms": 0.125, "formation_energy_eV_per_atom": -1.043, "structure_is_by_analogy": true}, {"formula": "Li2O", "space_group": "Fm-3m", "share_of_atoms": 0.062, "formation_energy_eV_per_atom": -2.031, "structure_is_from": "the Materials Project"}], "energy_above_that_mixture_meV_per_atom": 66}, "notes_on_the_results": {"notes": ["Through its 5 O, Li shares edges with 2 Li and 2 Co, and corners with 5 Co. Through its 5 O, Co shares edges with 2 Li and 2 Co, and corners with 5 Li. That count leaves out K.", "Occupations of the d shells' natural orbitals, out of 1 for each spin, with U = 2.3 eV on Co: Co, majority 1.00 × 3, 0.99, 0.65 and minority 1.00, 0.41, 0.35, 0.33 × 2.", "The electrons with a U may settle in several states, and this is the lowest that a search found in this cell.", "The band gap is direct, at the zone-boundary point k = (0.5, 0.5, 0.5). Here k is in the reciprocal axes of the conventional cell."]}, "run_times": {"relaxation_and_ground_state": ["The learned potential PET-OMat, first guess at the structure, which DFT may not use (12 atoms): 14 s on 4 vCPUs (AMD EPYC).", "r²SCAN+U single point, 12 runs (12 atoms): from 5 s (36 k-points, spin-polarised, light settings) to 27 s (256 k-points, spin-polarised) on 4 vCPUs, summing to 2.1 min.", "r²SCAN+U single point, 8 runs (spin-polarised): from 11 s (24 atoms, 100 k-points, light settings) to 33 s (12 atoms, 640 k-points) on 16 vCPUs (Intel Xeon), summing to 2.5 min.", "r²SCAN+U search for the lowest filling of the orbitals, 2 runs (12 atoms, 3×3×3 k-mesh, spin-polarised, light settings): 9 to 47 s each on 4 vCPUs (AMD EPYC).", "r²SCAN+U relaxation, 2 runs (12 atoms, spin-polarised): 27 s (128 k-points, 5 steps) and 30 s (256 k-points, 7 steps) on 16 vCPUs (Intel Xeon).", "r²SCAN+U single point with band energies (12 atoms, 256 k-points, bands at 166 k-points, spin-polarised): 30 s on 16 vCPUs (Intel Xeon).", "r²SCAN+U single point with band energies (12 atoms, 256 k-points, bands at 10 k-points, spin-polarised): 26 s on 4 vCPUs (AMD EPYC).", "Together these used 78 vCPU-minutes."]}}